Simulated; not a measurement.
{"formula": "Gd4O4Se3", "space_group": "Amm2", "property": "Mössbauer parameters", "of": {"nucleus": "155Gd"}, "method": {"name": "r²SCAN", "program": "dft", "known_error": "In our tests its isomer shifts missed 17 measured ones by 0.02 mm/s on average, of a range of 0.7."}, "notes": ["The parameters are for atoms at rest. Velocities are for the γ ray of 86.5 keV. The coupling is eQVzz, for the ground level's tabulated quadrupole moment Q of +1270 mb (Stone, IAEA, INDC(NDS)-0833, 2021). A site's number counts its element's sites in the structure's order.", "The isomer shift is against a source in SmPd₃, from the density at the nucleus by a straight line that is fitted to the measured shifts of 17 sites. Thirteen of those sites are in closely related silicides, and none is in an oxide. In our tests on three metals, Vzz was 0.4 to 1.6 times the measured one.", "Spin–orbit coupling is left out, which can move the gradients at and beside Gd. In our tests it moved some heavy elements' by next to nothing, and Bi's in Bi₂Se₃ by over half.", "The gradients are those of the magnetic state, whose order, uneven filling of the orbitals or slight distortion can give a site a gradient or an asymmetry that the structure's symmetry forbids.", "The remaining notes are on the crystal's structure and ground state.", "The gap in r²SCAN is typically 20 to 30% too narrow, by our tests.", "r²SCAN can choose the wrong magnetic order, or give one to a crystal that really has none."], "structure": {"cell": {"a": 8.355, "b": 3.899, "c": 12.6}, "sites": [["Gd", "2a", 0, 0, 0], ["Gd", "2b", 0.5, 0, 0.0169], ["Gd", "4c", 0.2371, 0, 0.6801], ["O", "2a", 0, 0, 0.5869], ["O", "2b", 0.5, 0, 0.6146], ["O", "4c", 0.2444, 0, 0.0848], ["Se", "2a", 0, 0, 0.3108], ["Se", "4c", 0.3525, 0, 0.3535]], "relaxed_in": "r²SCAN", "starting_structure": "a calculated one, made by putting other elements into a structure from the Materials Project or the Crystallography Open Database and relaxing it with the learned potential PET-OMat"}, "values": {"sites": {"Gd1": {"isomer_shift_mm_per_s": 0.5, "quadrupole_coupling_mm_per_s": -7.12, "Vzz_1e21_V_per_m2": -16.2, "asymmetry": 0.07, "Vzz_axis": "along b"}, "Gd2": {"isomer_shift_mm_per_s": 0.55, "quadrupole_coupling_mm_per_s": 7.09, "Vzz_1e21_V_per_m2": 16.1, "asymmetry": 0.58, "Vzz_axis": "along c"}, "Gd3": {"isomer_shift_mm_per_s": 0.54, "quadrupole_coupling_mm_per_s": 6.09, "Vzz_1e21_V_per_m2": 13.8, "asymmetry": 0.1, "Vzz_axis": "at 59° to its shortest bond (to O)"}}, "mean_isomer_shift_mm_per_s": 0.53}, "ground_state": {"method": "r²SCAN", "program": "dft", "energy_above_hull_meV_per_atom": 0, "magnetic_order": "ferrimagnetic"}, "notes_on_the_results": {"notes": ["No hyperfine field is given, since in our tests at Eu and Gd its contact part was 3 to 8 times the whole measured field.", "The remaining notes are on the crystal's structure and ground state.", "Its opposed Gd moments are equal, as in an antiferromagnet, and it counts as ferrimagnetic only because no symmetry relates their sites."]}, "run_times": {"this_property": ["r²SCAN single point with electric field gradients (11 atoms, 240 k-points, spin-polarised): 28 s on 16 vCPUs (AMD EPYC)."]}}